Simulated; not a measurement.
{"formula": "GaVSe3", "space_group": "P2_1/m", "property": "altermagnetism and spin splitting", "method": {"name": "r²SCAN+rVV10", "program": "dft", "known_error": "Its classing of a given order agreed with a second analysis for all 137 antiferromagnets in our tests, so it is as sure as the calculated order and structure."}, "notes": ["The remaining notes are on the crystal's structure and ground state.", "Without a U, the gap in r²SCAN+rVV10 of a compound with moments on an open d shell can be several times too narrow.", "r²SCAN+rVV10 can choose the wrong magnetic order, or give one to a crystal that really has none."], "caution": "The crystal's structure or ground state is in some doubt; see the notes after the results.", "values": {"is_altermagnet": false, "largest_spin_moment_within_a_sphere_μB": 1.85}, "structure": {"cell": {"a": 6.265, "b": 3.747, "c": 9.885, "beta": 96.38}, "sites": [["Ga", "2e", 0.0127, 0.25, 0.2729], ["V", "2e", 0.4714, 0.25, 0.863], ["Se", "2e", 0.1694, 0.25, 0.6437], ["Se", "2e", 0.3857, 0.25, 0.2811], ["Se", "2e", 0.7633, 0.25, 0.0454]], "relaxed_in": "r²SCAN+rVV10", "starting_structure": "a calculated one from the Alexandria database"}, "ground_state": {"method": "r²SCAN+rVV10", "program": "dft", "energy_above_hull_meV_per_atom": 74, "magnetic_order": "antiferromagnetic"}, "notes_on_the_results": {"notes": ["In the calculated order, spins are parallel out to 6.23 Å, and opposed in all of the V–V pairs at 6.27 Å and in all at 7.02 Å. The real crystal's pattern can be another.", "It isn't an altermagnet, since a translation takes one spin's atoms to the other's, which makes the two spins' bands the same at every k-point. None of the orders that were searched is one.", "The remaining notes are on the crystal's structure and ground state.", "Another structure of this formula, one built by analogy with a form of GaCrSe₃, in space group Pnma, lies 42 meV per atom below the crystal."]}}